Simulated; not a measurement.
{"formula": "Bi3AsTe3", "space_group": "P2_1/m", "property": "spin–orbit splittings at the band edges", "method": {"name": "r²SCAN with spin–orbit coupling", "program": "dft", "known_error": "In our tests on 11 semiconductors with no atom heavier than tellurium, r²SCAN's split-off energies were typically 5% under the measured ones (in Carrier and Wei, arXiv:cond-mat/0403409), while its gaps are usually too narrow, and its spin splittings have had only one test against measurement (Sakano et al., arXiv:1205.3005)."}, "notes": ["The bands, and so the gap, were made self-consistent with spin–orbit coupling, with no atom moved.", "The remaining notes are on the crystal's structure and ground state.", "Without spin–orbit coupling, the gap in r²SCAN+rVV10 of a compound of Pb, Bi or Po can be far wider than the real one, as it is in PbTe and Bi₂Te₃.", "With spin–orbit coupling a gap in r²SCAN+rVV10 is usually too narrow, so it needn't be nearer the real one than the gap without."], "caution": "The crystal's structure or ground state is in some doubt; see the notes after the results.", "structure": {"cell": {"a": 8.811, "b": 4.335, "c": 12.25, "beta": 90.6}, "sites": [["Bi", "2e", 0.0887, 0.25, 0.372], ["Bi", "2e", 0.1245, 0.25, 0.8703], ["Bi", "2e", 0.6139, 0.25, 0.3596], ["As", "2e", 0.1251, 0.25, 0.6265], ["Te", "2e", 0.1377, 0.25, 0.1291], ["Te", "2e", 0.6235, 0.25, 0.1186], ["Te", "2e", 0.6249, 0.25, 0.6332]], "relaxed_in": "r²SCAN+rVV10", "starting_structure": "a calculated one from the Alexandria database"}, "values": {"r²SCAN_gap_without_the_coupling_eV": 0.28, "r²SCAN_gap_with_the_coupling_eV": 0.0}, "ground_state": {"method": "r²SCAN+rVV10", "program": "dft", "energy_above_hull_meV_per_atom": 73, "magnetic_order": "none"}, "notes_on_the_results": {"notes": ["With the coupling any gap is under 0.05 eV in this functional, so there are no band edges to tell of.", "The remaining notes are on the crystal's structure and ground state.", "The crystal's strongest bonds, judged by their lengths, formed layers before its relaxation, and now form a three-dimensional network."]}, "run_times": {"this_property": ["r²SCAN single point, 2 runs (14 atoms): 12 s (24 k-points) and 25 s (84 k-points) on 4 vCPUs.", "r²SCAN single point with band energies, 5 runs (14 atoms, 48 k-points): from 25 s (bands at 11 k-points) to 87 s (bands at 95 k-points) on 4 vCPUs (Intel Xeon), summing to 4.7 min.", "r²SCAN+SOC single point with band energies (14 atoms, 30 k-points, with a search for the band edges over many further k-points): 64 s on 16 vCPUs (AMD EPYC).", "Together these used 38 vCPU-minutes."]}}